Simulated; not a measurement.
{"formula": "MgS", "space_group": "Fm-3m", "property": "point defect", "of": {"defect": "V on Mg's site"}, "method": {"name": "HSE06 supercell at one k-point, with the atoms held where r²SCAN left them after a search in PBEsol, and corrected for its size", "program": "VASP 6.6.1, with our DFT code for the band gap and the permittivities, and pydefect 0.10.1 for the correction", "known_error": "Twelve levels of V to Ni in five semiconductors, none an oxide or halide, lay 0.2 eV too near the valence band on average and up to 0.75."}, "notes": ["Where V has a partly filled d or f shell, its levels are less sure, since its structures and spins are r²SCAN's, and a hybrid too can misplace such a shell.", "Only the nearest neighbours are listed, so longer bonds may be left out.", "The remaining notes are on the crystal's structure and ground state.", "The gap in r²SCAN is typically 20 to 30% too narrow, by our tests."], "caution": "Some of these results are doubtful; see the notes after them.", "values": {"host_band_gap_eV": 3.81, "stable_charges": [1, 0], "transition_levels": [{"charges": "+1/0", "above_valence_band_eV": 1.26, "below_conduction_band_eV": 2.54}]}, "structure": {"cell": {"a": 5.204}, "sites": [["Mg", "4a", 0, 0, 0], ["S", "4b", 0.5, 0.5, 0.5]], "relaxed_in": "r²SCAN", "starting_structure": "a measured one from the Crystallography Open Database"}, "ground_state": {"method": "r²SCAN", "program": "our DFT code", "energy_above_hull_meV_per_atom": 0, "magnetic_order": "none"}, "notes_on_the_results": {"notes": ["Charges from +3 to −3 were calculated, in a supercell of 54 atoms whose images lie 11.0 Å apart. There, at one mean-value k-point, away from Γ, VASP relaxed 32 defect structures with PBEsol, and then, with r²SCAN, the best at each charge that the defect held. A relaxation stops, often at its first step in the second functional, once it is predicted to gain under 4 meV more in the first or 8 meV in the second, and that gain is counted. One that runs out of steps may have up to 50 meV left. The size correction (after Kumagai and Oba) uses a static permittivity of 14.5.", "VASP then ran HSE06 on four of the defect's structures and on the perfect cell, with the atoms held. Those are the states that were stable in r²SCAN or might become so, and the hybrid hasn't tested any other charge. The valence-band top is the perfect cell's highest level, moved by r²SCAN's step from its k-point to the true top, and the gap of 3.8 eV is HSE06's by our DFT code.", "As the Fermi level rises through the gap, the defect's charge goes from +1 to 0. (+1/0) lies 1.26 eV above the valence-band top and 2.54 eV below the conduction-band bottom. No negative state was found to be stable in the gap.", "Counting from the valence-band top, the study from r²SCAN's energies, in the same gap, has (+2/+1) at 0.42 eV; (+1/0) at 1.45 eV.", "At a charge of +1, with two unpaired electrons and 94% of the atoms' spin on one V, it has 6 S at 2.51 to 2.54 Å, where Mg had 6 S at 2.60 Å. At a charge of 0, with three unpaired electrons and 98% of the atoms' spin on one V, it has 6 S at 2.58 Å, where Mg had 6 S at 2.60 Å.", "HSE06 often makes so wide a gap too narrow, by a few tenths of an eV or, in the widest, by over 2 eV, so levels may lie further from one edge or both than is given, and one just inside the true gap may be missed.", "The remaining notes are on the crystal's structure and ground state.", "Learned potentials relaxed some other structures of this formula and put them higher, and DFT didn't calculate them, so one may still be lower."]}, "run_times": {"this_property": ["Our DFT code, r²SCAN single point (2 atoms, 6×6×6 k-mesh): 3 s on 4 vCPUs (Intel Xeon).", "Our DFT code, HSE06 single point with band energies (2 atoms, 5×5×5 k-mesh, bands at 3 k-points): 2 s on 16 vCPUs (AMD EPYC 9R45).", "Our DFT code, r²SCAN single point with band energies (2 atoms, 8×8×8 k-mesh, bands at 4 k-points): 6 s on 4 vCPUs (Intel Xeon).", "Our DFT code, r²SCAN DFPT Γ-point phonons, permittivity and Born charges with their ground state (2 atoms, 6×6×6 k-mesh, 6×6×6 k-mesh for the density and further k-points of its own for the field's response): 13 s on 4 vCPUs (Intel Xeon).", "pydefect, finite-size charge corrections, 37 runs: 1 to 3 s each on 4 vCPUs (AMD EPYC), summing to 73 s.", "Its runs, timed or not, include those on the perfect crystal, and the semilocal search for the defect's structures."]}}